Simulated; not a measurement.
{"series": "Binding of P₂O₇⁴⁻, to give M(II) with 1 × pyrophosphate, at a net charge of −2", "what_changes": "the element M", "about": "These values are gathered from the members' own records, and the series may have further members that aren't given here. A pair of members is compared in the methods that have both. The methods disagree on it if two put it in opposite orders, each by more than any stated margin, and it's otherwise too close to tell if one is within that margin. Signs are counted likewise. A percentage is null where the mean size is within the margin. Agreement between methods doesn't show that they're right.", "quantities": [{"quantity": "log₁₀ K of binding, with 12 outer waters", "methods_and_checks": ["Single points in def2-TZVPD and SMD water, with any CCSD(T) in a local approximation (DLPNO) and near its basis limit, on B3LYP-D4's structures and vibrations of the lowest forms that a learned potential proposed, at 25 °C. Any CCSD(T) has ωB97M-V's outer waters. All methods share their arrangements, which scatter by about 6 kJ/mol a solute, so small differences between members may be chance. Against 553 binding constants that were measured, or follow from measured constants, ωB97M-V's values with 12 outer waters were 2.5 powers of ten off on average (50% of their mean size), with a mean error of +1.8. The other methods' average misses were: PBE0-D3(BJ) 3.3, r²SCAN-D4 2.9, CCSD(T) 2.5 (on 131). Between like-charged cases that differ only in the ion or the ligand, the 2741 changes were off by 67% of their measured mean size, and 92% of the 1754 of a power of ten or more had the right sign. Within one oxidation state, the 2708 changes were off by 67% of their measured mean size, and 92% of the 1736 of a power of ten or more had the right sign. The check of ωB97M-V, whose marks were 2 powers of ten, 50% and 85%, was missed."], "members": [{"member": "Co", "note": "[Co(H₂O)₆]²⁺ + P₂O₇⁴⁻ ⇌ [Co(P₂O₇)(H₂O)₄]²⁻ + 2 H₂O.", "ωB97M-V": 14.0, "PBE0-D3(BJ)": 14.9, "r²SCAN-D4": 13.9}, {"member": "Ni", "note": "[Ni(H₂O)₆]²⁺ + P₂O₇⁴⁻ ⇌ [Ni(P₂O₇)(H₂O)₄]²⁻ + 2 H₂O.", "ωB97M-V": 14.0, "PBE0-D3(BJ)": 15.0, "r²SCAN-D4": 14.3}, {"member": "Cu", "note": "[Cu(H₂O)₆]²⁺ + P₂O₇⁴⁻ ⇌ [Cu(P₂O₇)(H₂O)₃]²⁻ + 3 H₂O.", "ωB97M-V": 14.8, "PBE0-D3(BJ)": 17.4, "r²SCAN-D4": 16.2}, {"member": "Zn", "note": "[Zn(H₂O)₆]²⁺ + P₂O₇⁴⁻ ⇌ [Zn(P₂O₇)(H₂O)₄]²⁻ + 2 H₂O.", "ωB97M-V": 12.4, "PBE0-D3(BJ)": 13.2, "r²SCAN-D4": 12.4}], "agreement": {"margin": 0.5, "all methods": {"on_each_member's_sign": {"agree": 4, "disagree": 0}, "on_each_pair's_order": {"agree": 5, "disagree": 0, "too_close_to_tell": 1}}, "PBE0-D3(BJ) against ωB97M-V": {"on_each_member's_sign": {"agree": 4, "disagree": 0}, "on_each_pair's_order": {"agree": 5, "disagree": 0, "too_close_to_tell": 1}, "mean_difference": 1.32, "mean_absolute_difference_as_percent_of_the_mean_size": 9.6, "mean_absolute_difference_in_changes_between_members_as_percent_of_their_mean_size": 76.4}, "r²SCAN-D4 against ωB97M-V": {"on_each_member's_sign": {"agree": 4, "disagree": 0}, "on_each_pair's_order": {"agree": 5, "disagree": 0, "too_close_to_tell": 1}, "mean_difference": 0.4, "mean_absolute_difference_as_percent_of_the_mean_size": 3.3, "mean_absolute_difference_in_changes_between_members_as_percent_of_their_mean_size": 66.7}}}, {"quantity": "log₁₀ K of binding, with no outer waters", "methods_and_checks": ["Single points in def2-TZVPD and SMD water, with any CCSD(T) in a local approximation (DLPNO) and near its basis limit, on B3LYP-D4's structures and vibrations of the lowest forms that a learned potential proposed, at 25 °C. Each species' form was chosen by ωB97M-V, allowing for outer waters, and so needn't be its lowest without them, or in another method. Against 553 binding constants that were measured, or follow from measured constants, ωB97M-V's values with no outer waters were 9.3 powers of ten off on average (185% of their mean size), with a mean error of +9.3. The other methods' average misses were: PBE0-D3(BJ) 10.0, r²SCAN-D4 10.1, LC-ωPBE-D3(BJ) 10.4, CCSD(T) 9.1 (on 188). Between like-charged cases that differ only in the ion or the ligand, the 2741 changes were off by 121% of their measured mean size, and 93% of the 1754 of a power of ten or more had the right sign. Within one oxidation state, the 2708 changes were off by 120% of their measured mean size, and 93% of the 1736 of a power of ten or more had the right sign. The check of ωB97M-V, whose marks were 2 powers of ten, 50% and 85%, was missed."], "members": [{"member": "Co", "note": "[Co(H₂O)₆]²⁺ + P₂O₇⁴⁻ ⇌ [Co(P₂O₇)(H₂O)₄]²⁻ + 2 H₂O.", "ωB97M-V": 27.2, "PBE0-D3(BJ)": 28.4, "r²SCAN-D4": 28.9, "LC-ωPBE-D3(BJ)": 28.1}, {"member": "Ni", "note": "[Ni(H₂O)₆]²⁺ + P₂O₇⁴⁻ ⇌ [Ni(P₂O₇)(H₂O)₄]²⁻ + 2 H₂O.", "ωB97M-V": 28.6, "PBE0-D3(BJ)": 29.6, "r²SCAN-D4": 30.6, "LC-ωPBE-D3(BJ)": 29.3}, {"member": "Cu", "note": "[Cu(H₂O)₆]²⁺ + P₂O₇⁴⁻ ⇌ [Cu(P₂O₇)(H₂O)₄]²⁻ + 2 H₂O.", "ωB97M-V": 31.6, "PBE0-D3(BJ)": 33.3, "r²SCAN-D4": 34.7, "LC-ωPBE-D3(BJ)": 33.2}, {"member": "Zn", "note": "[Zn(H₂O)₆]²⁺ + P₂O₇⁴⁻ ⇌ [Zn(P₂O₇)(H₂O)₄]²⁻ + 2 H₂O.", "ωB97M-V": 27.2, "PBE0-D3(BJ)": 28.5, "r²SCAN-D4": 28.8, "LC-ωPBE-D3(BJ)": 28.2}], "agreement": {"margin": 0.5, "all methods": {"on_each_member's_sign": {"agree": 4, "disagree": 0}, "on_each_pair's_order": {"agree": 5, "disagree": 0, "too_close_to_tell": 1}}, "PBE0-D3(BJ) against ωB97M-V": {"on_each_member's_sign": {"agree": 4, "disagree": 0}, "on_each_pair's_order": {"agree": 5, "disagree": 0, "too_close_to_tell": 1}, "mean_difference": 1.3, "mean_absolute_difference_as_percent_of_the_mean_size": 4.5, "mean_absolute_difference_in_changes_between_members_as_percent_of_their_mean_size": 15.1}, "r²SCAN-D4 against ωB97M-V": {"on_each_member's_sign": {"agree": 4, "disagree": 0}, "on_each_pair's_order": {"agree": 5, "disagree": 0, "too_close_to_tell": 1}, "mean_difference": 2.1, "mean_absolute_difference_as_percent_of_the_mean_size": 7.3, "mean_absolute_difference_in_changes_between_members_as_percent_of_their_mean_size": 32.9}, "LC-ωPBE-D3(BJ) against ωB97M-V": {"on_each_member's_sign": {"agree": 4, "disagree": 0}, "on_each_pair's_order": {"agree": 5, "disagree": 0, "too_close_to_tell": 1}, "mean_difference": 1.05, "mean_absolute_difference_as_percent_of_the_mean_size": 3.7, "mean_absolute_difference_in_changes_between_members_as_percent_of_their_mean_size": 19.2}}}, {"quantity": "the product's shortest bond from the centre to that ligand, in Å", "methods_and_checks": ["B3LYP-D4 in C-PCM water, with no outer waters. Each species' form was chosen by ωB97M-V, allowing for outer waters, and so needn't be its lowest without them, or in another method."], "members": [{"member": "Co", "note": "In [Co(P₂O₇)(H₂O)₄]²⁻.", "B3LYP-D4": 2.076}, {"member": "Ni", "note": "In [Ni(P₂O₇)(H₂O)₄]²⁻.", "B3LYP-D4": 2.043}, {"member": "Cu", "note": "In [Cu(P₂O₇)(H₂O)₄]²⁻.", "B3LYP-D4": 1.953}, {"member": "Zn", "note": "In [Zn(P₂O₇)(H₂O)₄]²⁻.", "B3LYP-D4": 2.051}]}]}